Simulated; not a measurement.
{"material": "amorphous Si₂₈Ge₁₉Se₄₀S₁₃", "family": "infrared chalcogenide glasses", "design": {"base": "Se", "second": "Ge", "second_percent": 19, "third": "Si", "third_percent": 28, "fourth": "S", "fourth_percent": 13}, "nominal_atomic_percent": {"Ge": 19.0, "S": 13.0, "Se": 40.0, "Si": 28.0}, "method": "One cell of this glass, which learned potentials quenched from the melt and DFT then relaxed. One cell's values scatter about the glass's. The melts were cooled under a load, which was chosen to bring six trial glasses near their measured densities. So fast a quench leaves more disorder than a real glass has, and the composition may really crystallise or unmix. VASP then calculated the cells in r²SCAN+rVV10 at one k-point, without spin. A learned potential proposes how the ions follow a strain or a field, and directions in which it slides are pinned. That can leave one cell's modulus a fifth too high. The moduli are Voigt's averages, an upper bound. Neighbours are counted within 0.4 Å of the sum of their covalent radii but not across four-membered rings, and their means are over the atoms. The mean bond length averages each kind of bond's median. The formation energy is from the elements' crystals and molecules, with no correction. The electrons' responses are plain r²SCAN's. The spectrum is of independent electrons on a finer mesh, with the empty bands raised by HSE06's shift. Tauc's line is fitted where α is 100,000 to 400,000 per cm. The index is at 1550 nm, from that spectrum alone. The index leaves out the defects' absorption, below the Tauc gap or under 0.25 eV in r²SCAN. A nearly gapless cell's index can be a fifth from the others'.", "check_against_measurements": {"summary": "Against measurements on chalcogenide films and glasses, this method's mean error, and its root-mean-square error in a change, were: density 3% low and 4% (32 cases, and 1 with no value); Young's modulus 14% low and 20% (32 cases); index 7% high and 11% (18 cases); dielectric constant κ 4% high and 24% (8 cases, and 2 with no value); Tauc gap 22% low and 29% (27 cases). Over amorphous materials of all sorts, they were 1% high and 2% for 50 bond lengths, and 1% high and 13% for 53 coordination numbers. Between like materials the Tauc gap did no better than predicting no change. There were too few cases to judge dielectric constant κ. No formation energy or thermal conductivity was compared.", "properties": {"density": {"bar": "met", "least_change_taken_as_resolved": "10%"}, "Young's modulus": {"bar": "missed, with an error in a change of 20%, against a bar of 13% and 44% for predicting no change", "least_change_taken_as_resolved": "22%"}, "refractive index": {"bar": "missed, with an error in a change of 11%, against a bar of 3.5% and 22% for predicting no change", "least_change_taken_as_resolved": "13%"}, "mean bond length": {"bar": "missed, with an error in a change of 2.7% among films, against a bar of 2% and 22% for predicting no change", "least_change_taken_as_resolved": "4%"}, "mean coordination number": {"bar": "missed, with an error in a change of 13% (15% among films), against a bar of 10% and 69% for predicting no change", "least_change_taken_as_resolved": "17%"}}, "failed": {"Tauc gap, between like materials": "an error in a change of 29%, against a bar of 9% and 24% for predicting no change"}}, "atoms_in_the_cell": {"Ge": 19, "S": 13, "Se": 40, "Si": 28}, "density_g_per_cm3": 3.657, "youngs_modulus_gpa": 33.088, "mean_coordination": 2.92, "mean_bond_length_angstrom": 2.352, "formation_energy_ev_per_atom": -0.279, "static_dielectric_constant": 11.971, "refractive_index": 2.735, "tauc_gap_ev": 1.198, "bulk_modulus_gpa": 21.89, "shear_modulus_gpa": 13.256, "electronic_dielectric_constant": 7.247, "hse06_gap_between_levels_at_gamma_ev": 1.299, "failures": [], "structure_from_the_learned_potential": {"cubic_cell_side_angstrom": 13.801, "positions_angstrom": {"Ge": [[7.443, 12.253, 3.077], [13.17, 10.911, 0.791], [9.084, 3.189, 6.377], [13.766, 13.455, 1.281], [12.078, 5.728, 1.15], [0.458, 6.56, 1.944], [10.974, 0.317, 8.772], [7.897, 9.955, 4.227], [0.381, 1.274, 10.32], [0.404, 1.927, 0.094], [1.964, 5.057, 3.344], [3.389, 10.729, 2.36], [7.339, 1.059, 3.535], [12.355, 3.195, 1.282], [9.151, 11.043, 11.552], [4.008, 6.107, 7.035], [6.526, 8.151, 5.515], [3.78, 8.381, 1.358], [9.878, 13.266, 10.934]], "S": [[7.934, 3.971, 13.003], [5.595, 11.09, 11.343], [7.411, 8.435, 2.625], [5.996, 1.418, 5.44], [3.466, 6.885, 10.699], [7.716, 8.038, 10.863], [2.54, 0.608, 7.543], [2.236, 3.95, 8.946], [0.696, 9.949, 11.11], [13.634, 12.19, 8.772], [8.141, 4.695, 8.581], [11.015, 2.859, 11.722], [12.544, 13.633, 3.198]], "Se": [[3.119, 10.831, 8.718], [3.006, 11.054, 13.688], [10.38, 6.243, 2.75], [4.88, 1.576, 13.456], [12.846, 7.987, 5.564], [4.175, 6.313, 3.009], [11.847, 7.516, 13.261], [10.137, 12.083, 7.556], [5.587, 0.066, 8.846], [7.739, 6.068, 5.079], [10.242, 9.711, 4.572], [9.711, 7.909, 7.716], [8.783, 1.496, 8.249], [3.242, 3.021, 3.219], [0.69, 7.32, 8.495], [5.833, 11.532, 1.396], [1.187, 12.055, 5.511], [5.484, 3.358, 10.52], [8.161, 0.678, 12.478], [6.85, 10.554, 8.26], [10.982, 9.786, 10.692], [6.031, 7.472, 7.901], [5.13, 4.044, 6.923], [12.918, 3.441, 3.67], [4.819, 12.016, 5.621], [0.486, 4.943, 11.855], [1.552, 5.144, 5.735], [1.971, 13.49, 11.404], [12.981, 1.251, 6.513], [10.139, 2.241, 1.486], [10.723, 6.045, 10.456], [9.394, 12.19, 1.6], [0.498, 10.251, 2.847], [5.628, 8.112, 13.58], [2.583, 8.868, 5.449], [2.335, 13.515, 2.043], [9.488, 0.744, 4.805], [3.771, 4.879, 13.632], [11.585, 13.175, 12.585], [11.25, 4.358, 6.997]], "Si": [[1.098, 9.911, 13.239], [9.484, 2.495, 13.161], [0.665, 13.444, 7.218], [11.002, 8.447, 2.815], [11.118, 9.383, 0.681], [9.07, 10.461, 0.107], [6.284, 13.496, 6.64], [1.736, 7.733, 0.221], [1.484, 11.704, 10.119], [6.867, 5.474, 7.071], [12.579, 1.379, 12.165], [10.05, 5.718, 8.295], [4.263, 7.394, 5.03], [2.156, 1.072, 3.87], [7.298, 10.12, 10.466], [2.981, 13.48, 5.631], [9.719, 8.033, 10.008], [5.145, 11.675, 9.319], [2.332, 6.159, 12.413], [6.976, 9.568, 0.875], [13.277, 8.274, 3.334], [2.527, 6.056, 8.975], [1.718, 3.219, 10.93], [6.606, 2.458, 12.256], [8.673, 13.556, 6.709], [3.819, 3.16, 12.137], [13.614, 1.315, 4.265], [1.05, 7.326, 6.251]]}}, "structure_relaxed_by_dft": {"cubic_cell_side_angstrom": 13.764, "positions_angstrom": {"Ge": [[7.423, 12.202, 3.116], [13.067, 10.894, 0.798], [9.071, 3.168, 6.29], [13.674, 13.431, 1.327], [12.088, 5.684, 1.153], [0.471, 6.555, 1.967], [11.014, 0.286, 8.688], [7.861, 9.889, 4.19], [0.392, 1.232, 10.091], [0.398, 1.898, 0.117], [1.984, 5.055, 3.334], [3.381, 10.721, 2.432], [7.338, 1.037, 3.534], [12.351, 3.153, 1.31], [9.139, 11.053, 11.507], [3.962, 6.108, 7.012], [6.472, 8.152, 5.518], [3.797, 8.427, 1.301], [9.884, 13.277, 10.887]], "S": [[7.925, 3.946, 12.938], [5.578, 11.035, 11.298], [7.376, 8.381, 2.576], [6.006, 1.452, 5.425], [3.436, 6.925, 10.693], [7.734, 8.023, 10.842], [2.579, 0.641, 7.554], [2.275, 3.949, 8.934], [0.768, 9.854, 11.114], [13.596, 12.053, 8.765], [8.12, 4.674, 8.548], [10.995, 2.812, 11.638], [12.484, 13.546, 3.255]], "Se": [[3.11, 10.824, 8.665], [3.006, 10.991, 13.696], [10.376, 6.168, 2.76], [4.836, 1.55, 13.418], [12.763, 7.901, 5.544], [4.173, 6.286, 2.992], [11.799, 7.476, 13.215], [10.14, 12.023, 7.47], [5.628, 0.077, 8.825], [7.698, 6.09, 5.063], [10.206, 9.626, 4.564], [9.694, 7.914, 7.692], [8.807, 1.517, 8.208], [3.194, 2.988, 3.132], [0.632, 7.264, 8.492], [5.802, 11.522, 1.44], [1.156, 12.087, 5.558], [5.437, 3.316, 10.487], [8.123, 0.658, 12.461], [6.867, 10.546, 8.223], [10.991, 9.785, 10.668], [6.012, 7.465, 7.886], [5.096, 4.038, 6.901], [12.805, 3.424, 3.709], [4.823, 12.01, 5.571], [0.454, 4.91, 11.811], [1.573, 5.098, 5.739], [1.928, 13.455, 11.382], [12.96, 1.306, 6.536], [10.11, 2.256, 1.479], [10.712, 6.024, 10.416], [9.354, 12.188, 1.604], [0.442, 10.277, 2.894], [5.632, 8.108, 13.477], [2.513, 8.834, 5.431], [2.308, 13.437, 2.071], [9.52, 0.764, 4.784], [3.74, 4.867, 13.58], [11.592, 13.156, 12.539], [11.216, 4.394, 6.928]], "Si": [[1.062, 9.897, 13.252], [9.477, 2.477, 13.099], [0.675, 13.47, 7.329], [10.958, 8.38, 2.788], [11.059, 9.331, 0.662], [9.036, 10.464, 0.104], [6.285, 13.477, 6.605], [1.718, 7.729, 0.239], [1.481, 11.64, 10.118], [6.839, 5.459, 7.057], [12.647, 1.385, 12.046], [10.015, 5.714, 8.26], [4.221, 7.384, 4.999], [2.136, 1.071, 3.868], [7.296, 10.095, 10.43], [2.965, 13.472, 5.64], [9.73, 8.028, 9.983], [5.144, 11.646, 9.278], [2.292, 6.151, 12.381], [6.95, 9.559, 0.857], [13.239, 8.272, 3.335], [2.51, 6.06, 8.987], [1.677, 3.169, 10.875], [6.575, 2.437, 12.227], [8.676, 13.522, 6.675], [3.765, 3.121, 12.095], [13.552, 1.296, 4.283], [1.005, 7.267, 6.252]]}}, "run_times": ["melt and quench on a learned NEP in LAMMPS, and an anneal on PET-MAD-S 1.6, 6 runs (100 atoms): 851 to 1,041 s each on 4 vCPUs (AMD EPYC).", "r²SCAN+rVV10 relaxation in VASP, 6 runs (100 atoms): 464 to 1,828 s each on 16 vCPUs (AMD EPYC, Intel Xeon).", "r²SCAN response to a field in VASP, 4 runs (100 atoms): 986 to 1,405 s each on 16 vCPUs (Intel Xeon).", "r²SCAN+rVV10 force constants in VASP, 4 runs (100 atoms): 394 to 1,050 s each on 16 vCPUs (AMD EPYC, Intel Xeon).", "r²SCAN+rVV10 elastic constants in VASP, 6 runs (100 atoms): 596 to 1,235 s each on 16 vCPUs (AMD EPYC, Intel Xeon).", "HSE06 levels in VASP, 4 runs (100 atoms): 126 to 369 s each on 16 vCPUs (AMD EPYC, Intel Xeon).", "r²SCAN optical spectrum in VASP, 4 runs (100 atoms): 338 to 401 s each on 16 vCPUs (Intel Xeon)."]}